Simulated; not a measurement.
{"series": "Core levels of the products of the adsorption of the compounds MF3 on bare Ta(110)", "what_changes": "the central atom M", "about": "These values are gathered from the members' own records, and the series may have further members that aren't given here. A pair of members is compared in the methods that have both. The methods disagree on it if two put it in opposite orders, each by more than any stated margin, and it's otherwise too close to tell if one is within that margin. Signs are counted likewise. A percentage is null where the mean size is within the margin. Agreement between methods doesn't show that they're right.", "quantities": [{"quantity": "F 1s binding energy from the Fermi level, in eV", "methods_and_checks": ["Plane-wave PAW DFT in VASP 6.6.1, as the difference of total energies with and without a core hole, corrected on a surface for the hole's periodic images. Each functional takes the same structure, which r²SCAN+rVV10 in our DFT code relaxed, mostly from a learned potential's proposal. Each element's binding energies are tied to one measured line, so the functionals' agreement on their size shows little, and it's their changes between members that test them. The runs have a frozen core, and on our test molecules r²SCAN's 2p shifts of Al, Si, P and S were on average 6 to 7% larger than all-electron PySCF's, by up to 0.6 eV, and some metals' were off by as large a share or more. A small shift whose initial- and final-state parts nearly cancel can be off by a larger one. A member with unlike atoms of an element gives the sort that its note names. Unless the quantity names an element, that atom can be of another element from one member to the next, as the one that binds comes first. Outside metals each face has its own zero, its vacuum level, so a change of binding energy between faces includes that of their potentials, and spectra wouldn't show it as it stands. Members can differ in their site and coverage, and their own records have the known errors."], "members": [{"member": "NF3", "note": "1s of F, bonded to 3 Ta of the surface; its sort is unchecked against measurements", "r²SCAN": 685.69, "RPBE": 685.63, "PBEsol": 685.76}, {"member": "ClF3", "note": "1s of F, bonded to 3 Ta of the surface; its own record has a doubt; its sort is unchecked against measurements", "r²SCAN": 685.46, "RPBE": 685.4, "PBEsol": 685.53}], "agreement": {"margin": 0.1, "all methods": {"on_each_member's_sign": {"agree": 2, "disagree": 0}, "on_each_pair's_order": {"agree": 1, "disagree": 0}}, "RPBE against r²SCAN": {"on_each_member's_sign": {"agree": 2, "disagree": 0}, "on_each_pair's_order": {"agree": 1, "disagree": 0}, "mean_difference": -0.06, "mean_absolute_difference_as_percent_of_the_mean_size": 0.0, "mean_absolute_difference_in_changes_between_members_as_percent_of_their_mean_size": 0.0}, "PBEsol against r²SCAN": {"on_each_member's_sign": {"agree": 2, "disagree": 0}, "on_each_pair's_order": {"agree": 1, "disagree": 0}, "mean_difference": 0.07, "mean_absolute_difference_as_percent_of_the_mean_size": 0.0, "mean_absolute_difference_in_changes_between_members_as_percent_of_their_mean_size": 0.0}}}, {"quantity": "shift of the named atom's line from the free molecule's, in eV", "methods_and_checks": ["Plane-wave PAW DFT in VASP 6.6.1, as the difference of total energies with and without a core hole, corrected on a surface for the hole's periodic images. Each functional takes the same structure, which r²SCAN+rVV10 in our DFT code relaxed, mostly from a learned potential's proposal. Each element's binding energies are tied to one measured line, so the functionals' agreement on their size shows little, and it's their changes between members that test them. The runs have a frozen core, and on our test molecules r²SCAN's 2p shifts of Al, Si, P and S were on average 6 to 7% larger than all-electron PySCF's, by up to 0.6 eV, and some metals' were off by as large a share or more. A small shift whose initial- and final-state parts nearly cancel can be off by a larger one. A member with unlike atoms of an element gives the sort that its note names. Unless the quantity names an element, that atom can be of another element from one member to the next, as the one that binds comes first. Outside metals each face has its own zero, its vacuum level, so a change of binding energy between faces includes that of their potentials, and spectra wouldn't show it as it stands. Members can differ in their site and coverage, and their own records have the known errors."], "members": [{"member": "NF3", "note": "1s of F, bonded to 3 Ta of the surface; counted from free NF3's F bonded to N; its sort is unchecked against measurements", "r²SCAN": -4.21, "RPBE": -4.3, "PBEsol": -4.13}, {"member": "ClF3", "note": "2p3/2 of Cl, bonded to 3 Ta of the surface; counted from free ClF3's Cl bonded to 3 F; its own record has a doubt; its sort is unchecked against measurements", "r²SCAN": -8.23, "RPBE": -8.13, "PBEsol": -7.98}], "agreement": {"margin": 0.1, "all methods": {"on_each_member's_sign": {"agree": 2, "disagree": 0}, "on_each_pair's_order": {"agree": 1, "disagree": 0}}, "RPBE against r²SCAN": {"on_each_member's_sign": {"agree": 2, "disagree": 0}, "on_each_pair's_order": {"agree": 1, "disagree": 0}, "mean_difference": 0.005, "mean_absolute_difference_as_percent_of_the_mean_size": 1.5, "mean_absolute_difference_in_changes_between_members_as_percent_of_their_mean_size": 4.7}, "PBEsol against r²SCAN": {"on_each_member's_sign": {"agree": 2, "disagree": 0}, "on_each_pair's_order": {"agree": 1, "disagree": 0}, "mean_difference": 0.165, "mean_absolute_difference_as_percent_of_the_mean_size": 2.7, "mean_absolute_difference_in_changes_between_members_as_percent_of_their_mean_size": 4.2}}}, {"quantity": "shift from the substrate's own line, of a surface atom that the species has changed, in eV", "methods_and_checks": ["Plane-wave PAW DFT in VASP 6.6.1, as the difference of total energies with and without a core hole, corrected on a surface for the hole's periodic images. Each functional takes the same structure, which r²SCAN+rVV10 in our DFT code relaxed, mostly from a learned potential's proposal. Each element's binding energies are tied to one measured line, so the functionals' agreement on their size shows little, and it's their changes between members that test them. The runs have a frozen core, and on our test molecules r²SCAN's 2p shifts of Al, Si, P and S were on average 6 to 7% larger than all-electron PySCF's, by up to 0.6 eV, and some metals' were off by as large a share or more. A small shift whose initial- and final-state parts nearly cancel can be off by a larger one. A member with unlike atoms of an element gives the sort that its note names. Unless the quantity names an element, that atom can be of another element from one member to the next, as the one that binds comes first. Outside metals each face has its own zero, its vacuum level, so a change of binding energy between faces includes that of their potentials, and spectra wouldn't show it as it stands. Members can differ in their site and coverage, and their own records have the known errors."], "members": [{"member": "NF3", "note": "4f7/2 of surface Ta bonded to 10 Ta, and to N and 2 F of the species; its sort is unchecked against measurements", "r²SCAN": 1.21, "RPBE": 1.12, "PBEsol": 1.1}, {"member": "ClF3", "note": "4f7/2 of surface Ta bonded to 10 Ta, and to 2 F of the species; its own record has a doubt; its sort is unchecked against measurements", "r²SCAN": 0.86, "RPBE": 0.82, "PBEsol": 0.82}], "agreement": {"margin": 0.1, "all methods": {"on_each_member's_sign": {"agree": 2, "disagree": 0}, "on_each_pair's_order": {"agree": 1, "disagree": 0}}, "RPBE against r²SCAN": {"on_each_member's_sign": {"agree": 2, "disagree": 0}, "on_each_pair's_order": {"agree": 1, "disagree": 0}, "mean_difference": -0.065, "mean_absolute_difference_as_percent_of_the_mean_size": 6.3, "mean_absolute_difference_in_changes_between_members_as_percent_of_their_mean_size": 14.3}, "PBEsol against r²SCAN": {"on_each_member's_sign": {"agree": 2, "disagree": 0}, "on_each_pair's_order": {"agree": 1, "disagree": 0}, "mean_difference": -0.075, "mean_absolute_difference_as_percent_of_the_mean_size": 7.2, "mean_absolute_difference_in_changes_between_members_as_percent_of_their_mean_size": 20.0}}}]}